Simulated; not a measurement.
{"formula": "Mo2Fe5SiB2", "space_group": "P4/mbm", "property": "orbital make-up of the electronic states", "method": {"name": "r²SCAN, with Löwdin's projections of the states", "program": "our DFT code", "known_error": "In our tests on 61 crystals, our DFT code and VASP agreed within 0.05 eV on a centre and 1 point on a share nine times in ten, but another choice of orbitals often changes a share by 10 to 60% of itself, and typically moves a centre by 0.1 eV, or by 0.3 for an early metal's d and 0.7 for a metal's p."}, "notes": ["Our DFT code projects the states on free atoms' orbitals, made orthogonal by Löwdin's method, and our own script averages over energy, so counts and shares are approximate.", "A shell's centre is the mean energy of the middle 80% of its filled states, over all its element's atoms, and its marks are the means around their 10% and 90% points. Its count includes its share of the bonds, so a formally empty shell has one too.", "Energies are from the Fermi level, and states are counted down to −12 eV, or −17 for Mo 4d, Si 3p and B 2p. A shell may have gaps between its marks, so its centre is a mean and needn't be a level. Weight in a distant band can pull a mark far out, and the centre too.", "Densities of states are of both spins, and are converged to about 5%, except beside narrow peaks and in dips. Those at the Fermi level are averaged over about 0.1 eV, so beside a steep edge they take in its tail.", "The rest of the states lies in shells that aren't named, such as most elements' outer s, or in no orbital, as between the atoms. Most metals' empty p shells aren't projected on, so their neighbours' counts and shares take in part of that weight.", "The remaining notes are on the crystal's structure and ground state.", "r²SCAN puts the magnetic metals Cr, Fe and Co too low in energy beside many of their compounds, so one that has been made can seem unstable, most of all where that element is among its competing phases.", "r²SCAN can give a metal moments that are too large, or that the real one lacks, and can choose the wrong order."], "values": {"filled_shells": {"Mo 4d": {"electrons_per_atom": 5.2, "centre_eV": -3.12, "lower_mark_eV": -6.0, "upper_mark_eV": -0.8}, "Fe 3d": {"electrons_per_atom": 6.9, "centre_eV": -2.44, "lower_mark_eV": -5.0, "upper_mark_eV": -0.7}, "Si 3p": {"electrons_per_atom": 2.9, "centre_eV": -4.86, "lower_mark_eV": -8.1, "upper_mark_eV": -2.3}, "B 2p": {"electrons_per_atom": 2.7, "centre_eV": -4.59, "lower_mark_eV": -7.1, "upper_mark_eV": -2.1}}, "states_at_the_fermi_level_per_eV_per_atom": 0.6, "mean_states_per_eV_per_atom_in_ranges_from_the_fermi_level": {"−1.5 to 0 eV": 0.91, "−0.3 to 0 eV": 0.48, "0 to 0.3 eV": 0.51, "0 to 1.5 eV": 0.7}, "shares_at_the_fermi_level_percent": {"Fe 3d": 60, "Mo 4d": 30, "B 2p": 3, "Si 3p": 1, "the rest": 6}, "states_at_the_fermi_level_per_eV_per_atom_of_its_element": {"Mo 4d": 0.89, "Fe 3d": 0.73, "Si 3p": 0.065, "B 2p": 0.077}}, "structure": {"cell": {"a": 8.645, "c": 2.77}, "sites": [["Mo", "4g", 0.1785, 0.6785, 0], ["Fe", "2c", 0, 0.5, 0.5], ["Fe", "8j", 0.0622, 0.2131, 0.5], ["Si", "2a", 0, 0, 0], ["B", "4g", 0.3769, 0.8769, 0]], "relaxed_in": "r²SCAN", "starting_structure": "a calculated one from the Alexandria database"}, "ground_state": {"method": "r²SCAN", "program": "our DFT code", "energy_above_hull_meV_per_atom": 158, "magnetic_order": "antiferromagnetic"}, "notes_on_the_results": {"notes": ["Within 1.5 eV of the Fermi level the density of states, per eV and atom and averaged over about 0.1 eV, is highest (1.38) at −1.00 eV. Within 1.5 eV of the Fermi level it is lowest (0.31) at −0.30 eV."]}, "run_times": {"this_property": ["Our DFT code, r²SCAN single point with density of states (40 atoms, 112 k-points, 768-point k-mesh for the density of states, spin-polarised): 5.8 min on 16 vCPUs (AMD EPYC)."]}}